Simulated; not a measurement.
{"material": "Sb on GaN(0001)", "family": "contacts to nitride semiconductors", "design": {"semiconductor": "GaN", "face": "(0001)", "contact": "Sb"}, "name": "Sb on GaN(0001)", "semiconductor": "GaN", "semiconductor_face": "(0001)", "contact": "Sb", "contact_structure": "arsenic type", "contact_space_group": "R-3m", "spin": "none, so any magnetic order is left out", "terminating_element": null, "segregated_element": null, "method": "Periodic cells of alternating semiconductor and contact, each with two interfaces and its own orientation of the contact, which takes the strain. The learned potential PET-MAD chose each cell's endings and arrangement. Our DFT code then relaxed all but the semiconductor's middle in r²SCAN (PAW, 480 eV). A barrier joins r²SCAN's Fermi level to the bulk's HSE06 band edges through the electrostatic potential in that middle, with spin–orbit coupling in the valence edge. It is the named face's, and the interface energy is the mean of that face's and the opposite one's. The interface energy is against the bulk semiconductor and the strained contact, whose strain energy is the learned potential's, at the chemical potentials given, which are in the middle of any range that is left free, and against the pure element for any added atoms. That with no reservoir has each cell at the potentials that favour it least, of those that the two crystals allow. A relaxation has settled once its forces are under 0.12 eV/Å and the next step promises under 0.03 eV, or once they are under 0.35 eV/Å and two steps have gained under 0.03 eV.", "check_against_measurements": {"summary": "This method failed its comparison with measurements on such contacts. Against published electron barriers of 13 contacts on GaN and AlN, it was 1.16 eV off (root mean square), though studies of n-type and p-type layers differ by more than that among themselves. Within one study, the difference between two contacts was 1.00 eV off, which is worse than the 0.42 eV of predicting none. AlGaN₂, BN, most compounds and interface energies are unchecked. That comparison came before the search was made to favour stoichiometric faces, and a rerun of most of its cases was still worse than predicting none. The calculated gaps of GaN and AlN are 3.15 and 5.61 eV, against a measured 3.43 (Liu et al., MRS Proceedings) and 6.02 (Physical Review B 82, 075208, 2010). So these values are this method's, and aren't known to be a real contact's.", "properties": {}}, "notes": ["with one cell, the barrier is that of the arrangement found, and another search could give a different one", "on this polar face the barrier is rough, as the potential's slope in the semiconductor's middle is followed in a straight line to the face", "every interface is clean and at 0 K; the search lets the outer 3 to 4 Å of each crystal mix, which for a reactive metal can take up most or all of the contact, as that may be only 11 Å thick", "the search is short and can miss the lowest arrangement, and the barriers have no image lowering or band bending", "the k-mesh is shifted to leave out the zone's centre, so states at a band's very edge aren't sampled; a negative barrier means that the Fermi level lies in the band, and its size is rough", "VASP supplied the band edges' small steps from the k-mesh to the true extrema, and the spin–orbit shift", "in choosing the cells, any more or less N than a stoichiometric face has was priced at whichever end of the semiconductor's range of chemical potentials favours it least", "the search could add or remove outer atoms, so the element that meets the contact needn't be the one that usually ends this face"], "electron_barrier_eV": 0.46, "hole_barrier_eV": 2.7, "hse06_band_gap_eV": 3.15, "interface_energy_J_per_m2": 1.26, "interface_energy_with_no_reservoir_J_per_m2": 1.26, "values_are": "means over the cells", "cells_without_a_result": 0, "barrier_standard_error_eV": 0.27, "barrier_standard_error_is": "from the 0.27 eV by which such a contact's cells usually scatter", "chemical_potentials_against_the_elements_eV": {"Ga": -0.65, "N": -0.65, "Sb": 0.0}, "cells": [{"contact_face": "(0001)", "contact_strains_percent": [-2.8, -2.8], "area_angstrom2": 61.6, "formula": "Ga63N63Sb29", "electron_barrier_eV": 0.46, "hole_barrier_eV": 2.7, "interface_energy_J_per_m2": 1.26, "rough_electron_barrier_at_the_opposite_face_eV": 0.69, "k_mesh": [4, 4, 1], "largest_force_eV_per_angstrom": 0.078, "relaxation_settled": true, "thickest_mixed_layer_angstrom": 0.0, "contact_atoms": 29, "contact_atoms_over_3.6_angstrom_from_the_semiconductors": 17, "structure_from_the_learned_potential": {"lattice_angstrom": [[-1.594, 8.284, 0.0], [-6.377, -5.523, 0.0], [0.823, -2.333, 38.865]], "species": ["Sb", "Sb", "Sb", "Sb", "Sb", "Sb", "N", "N", "N", "N", "N", "N", "N", "Ga", "Ga", "Ga", "Ga", "Ga", "Ga", "Ga", "N", "N", "N", "N", "N", "N", "N", "Ga", "Ga", "Ga", "Ga", "Ga", "Ga", "Ga", "N", "N", "N", "N", "N", "N", "N", "Ga", "Ga", "Ga", "Ga", "Ga", "Ga", "Ga", "N", "N", "N", "N", "N", "N", "N", "Ga", "Ga", "Ga", "Ga", "Ga", "Ga", "Ga", "N", "N", "N", "N", "N", "N", "N", "Ga", "Ga", "Ga", "Ga", "Ga", "Ga", "Ga", "N", "N", "N", "N", "N", "N", "N", "Ga", "Ga", "Ga", "Ga", "Ga", "Ga", "Ga", "N", "N", "N", "N", "N", "N", "N", "Ga", "Ga", "Ga", "Ga", "Ga", "Ga", "Ga", "N", "N", "N", "N", "N", "N", "N", "Ga", "Ga", "Ga", "Ga", "Ga", "Ga", "Ga", "N", "N", "N", "N", "N", "N", "Ga", "N", "Ga", "Ga", "Ga", "Ga", "Ga", "Ga", "Sb", "Sb", "Sb", "Sb", "Sb", "Sb", "Sb", "Sb", "Sb", "Sb", "Sb", "Sb", "Sb", "Sb", "Sb", "Sb", "Sb", "Sb", "Sb", "Sb", "Sb", "Sb", "Sb"], "cartesian_positions_angstrom": [[-6.446, 0.156, -12.844], [-3.002, -0.02, -12.844], [-4.874, -2.911, -12.843], [-3.084, 5.664, -12.836], [-4.946, 2.767, -12.836], [-1.509, 2.606, -12.837], [-6.369, 0.018, -10.696], [-3.17, -0.011, -10.699], [-4.795, -2.767, -10.697], [-3.174, 5.531, -10.692], [-4.79, 2.768, -10.692], [-1.589, 2.75, -10.693], [-6.372, -5.521, -10.652], [-4.778, -0.92, -10.07], [-1.58, 4.595, -10.053], [-4.777, 4.616, -10.053], [-3.196, 1.838, -10.054], [-6.433, 1.881, -10.039], [-1.525, -0.886, -10.039], [-6.376, -3.752, -10.039], [-4.779, -0.92, -8.128], [-1.591, 4.603, -8.117], [-4.779, 4.603, -8.117], [-3.185, 1.843, -8.118], [-6.363, 1.836, -8.089], [-1.602, -0.926, -8.089], [-6.374, -3.667, -8.089], [-7.968, 2.763, -7.46], [-4.782, -2.757, -7.457], [-6.37, 0.002, -7.457], [-3.187, -0.001, -7.457], [-4.78, 2.761, -7.453], [-1.589, 2.763, -7.453], [-3.187, 5.525, -7.454], [-4.777, -2.758, -5.513], [-6.376, -0.004, -5.514], [-3.191, 0.002, -5.514], [-4.779, 2.763, -5.512], [0.001, -0.0, -5.51], [-1.595, 2.762, -5.512], [-3.186, 5.521, -5.512], [-6.374, -3.682, -4.867], [-1.593, 4.602, -4.864], [-4.781, -0.919, -4.863], [-6.376, 1.841, -4.867], [-1.593, -0.918, -4.867], [-3.187, 1.842, -4.864], [-4.78, 4.603, -4.864], [-6.377, -3.682, -2.917], [-1.594, 4.602, -2.917], [-4.783, -0.92, -2.917], [-6.377, 1.841, -2.917], [-1.594, -0.92, -2.917], [-3.188, 1.841, -2.917], [-4.783, 4.602, -2.917], [-4.783, -2.761, -2.277], [-6.377, 0.0, -2.277], [-3.188, 0.0, -2.277], [-4.783, 2.761, -2.277], [0.0, 0.0, -2.277], [-1.594, 2.761, -2.277], [-3.188, 5.522, -2.277], [-4.783, -2.761, -0.32], [-6.377, 0.0, -0.32], [-3.188, 0.0, -0.32], [-4.783, 2.761, -0.32], [0.0, 0.0, -0.32], [-1.594, 2.761, -0.32], [-3.188, 5.522, -0.32], [-6.377, -3.682, 0.32], [-1.594, 4.602, 0.32], [-4.783, -0.92, 0.32], [-6.377, 1.841, 0.32], [-1.594, -0.92, 0.32], [-3.188, 1.841, 0.32], [-4.783, 4.602, 0.32], [-6.377, -3.682, 2.277], [-1.594, 4.602, 2.277], [-4.783, -0.92, 2.277], [-6.377, 1.841, 2.277], [-1.594, -0.92, 2.277], [-3.188, 1.841, 2.277], [-4.783, 4.602, 2.277], [-4.783, -2.761, 2.917], [-6.377, 0.0, 2.917], [-3.188, 0.0, 2.917], [-4.783, 2.761, 2.917], [0.0, 0.0, 2.917], [-1.594, 2.761, 2.917], [-3.188, 5.522, 2.917], [-4.783, -2.763, 4.887], [-6.378, 0.0, 4.879], [-3.19, -0.002, 4.879], [-4.783, 2.76, 4.879], [-0.002, -0.002, 4.887], [-1.595, 2.762, 4.887], [-3.19, 5.522, 4.875], [-6.378, -3.682, 5.502], [-1.597, 4.609, 5.5], [-4.784, -0.917, 5.5], [-6.373, 1.839, 5.5], [-1.6, -0.926, 5.499], [-3.192, 1.837, 5.5], [-4.776, 4.6, 5.5], [-1.606, -0.933, 7.468], [-1.601, 4.615, 7.468], [-4.77, 4.598, 7.468], [-6.372, 1.836, 7.472], [-3.197, 1.835, 7.472], [-4.785, -0.914, 7.472], [-6.379, -3.683, 7.495], [-1.603, 8.253, 8.047], [-1.618, 2.781, 8.048], [-4.756, -2.753, 8.047], [-4.785, 2.766, 8.095], [-6.384, -0.003, 8.095], [-3.186, -0.003, 8.095], [-3.191, 5.522, 8.123], [-1.608, 2.774, 10.045], [-1.606, 8.266, 10.044], [-4.771, -2.761, 10.045], [-4.775, 2.769, 10.068], [-6.395, 0.004, 10.067], [-3.19, -0.016, 10.068], [-6.382, -3.684, 10.34], [-3.193, 5.521, 10.091], [-6.366, 1.841, 10.681], [-3.199, 1.826, 10.682], [-4.796, -0.91, 10.681], [-4.776, 4.601, 10.773], [-1.604, 4.612, 10.774], [-1.604, -0.932, 10.774], [-2.644, 1.822, 13.289], [-6.623, 2.313, 13.291], [-5.07, -1.369, 13.293], [-4.919, 4.647, 13.491], [-1.564, 4.473, 13.493], [-1.488, -0.826, 13.494], [-4.77, 0.927, 15.046], [-3.159, -0.937, 17.192], [-6.391, -3.674, 17.11], [-3.963, 3.262, 17.19], [-7.219, 0.461, 17.174], [-6.385, 2.782, 18.702], [-3.181, 5.533, 18.823], [-5.59, -1.381, 18.705], [-2.376, 1.39, 18.732], [-3.993, -3.22, 21.118], [-0.78, -0.479, 21.18], [-4.819, 0.917, 21.142], [-1.584, 3.708, 21.176], [-7.167, 0.463, 22.812], [-4.004, 3.218, 22.69], [-6.366, -3.672, 22.714], [-3.204, -0.92, 22.691]]}, "structure_relaxed_in_r2scan": {"lattice_angstrom": [[-1.594, 8.284, 0.0], [-6.377, -5.523, 0.0], [1.172, -2.104, 39.216]], "species": ["Sb", "Sb", "Sb", "Sb", "Sb", "Sb", "N", "N", "N", "N", "N", "N", "N", "Ga", "Ga", "Ga", "Ga", "Ga", "Ga", "Ga", "N", "N", "N", "N", "N", "N", "N", "Ga", "Ga", "Ga", "Ga", "Ga", "Ga", "Ga", "N", "N", "N", "N", "N", "N", "N", "Ga", "Ga", "Ga", "Ga", "Ga", "Ga", "Ga", "N", "N", "N", "N", "N", "N", "N", "Ga", "Ga", "Ga", "Ga", "Ga", "Ga", "Ga", "N", "N", "N", "N", "N", "N", "N", "Ga", "Ga", "Ga", "Ga", "Ga", "Ga", "Ga", "N", "N", "N", "N", "N", "N", "N", "Ga", "Ga", "Ga", "Ga", "Ga", "Ga", "Ga", "N", "N", "N", "N", "N", "N", "N", "Ga", "Ga", "Ga", "Ga", "Ga", "Ga", "Ga", "N", "N", "N", "N", "N", "N", "N", "Ga", "Ga", "Ga", "Ga", "Ga", "Ga", "Ga", "N", "N", "N", "N", "N", "N", "Ga", "N", "Ga", "Ga", "Ga", "Ga", "Ga", "Ga", "Sb", "Sb", "Sb", "Sb", "Sb", "Sb", "Sb", "Sb", "Sb", "Sb", "Sb", "Sb", "Sb", "Sb", "Sb", "Sb", "Sb", "Sb", "Sb", "Sb", "Sb", "Sb", "Sb"], "cartesian_positions_angstrom": [[-6.485, 0.226, -12.861], [-2.964, -0.022, -12.87], [-4.909, -2.891, -12.834], [-3.07, 5.665, -12.832], [-5.005, 2.787, -12.848], [-1.499, 2.561, -12.833], [-6.38, 0.023, -10.707], [-3.17, -0.008, -10.707], [-4.803, -2.766, -10.686], [-3.179, 5.532, -10.687], [-4.801, 2.766, -10.696], [-1.587, 2.746, -10.69], [-6.378, -5.52, -10.578], [-4.782, -0.911, -10.09], [-1.584, 4.595, -10.062], [-4.783, 4.611, -10.058], [-3.199, 1.838, -10.067], [-6.432, 1.876, -10.033], [-1.54, -0.888, -10.034], [-6.38, -3.746, -10.023], [-4.782, -0.918, -8.127], [-1.594, 4.602, -8.11], [-4.782, 4.6, -8.108], [-3.189, 1.843, -8.113], [-6.363, 1.832, -8.067], [-1.61, -0.928, -8.068], [-6.376, -3.665, -8.062], [-7.972, 2.76, -7.47], [-4.781, -2.753, -7.462], [-6.372, -0.003, -7.462], [-3.194, -0.0, -7.462], [-4.782, 2.759, -7.457], [-1.595, 2.763, -7.458], [-3.19, 5.523, -7.459], [-4.777, -2.757, -5.506], [-6.377, -0.006, -5.506], [-3.194, 0.003, -5.506], [-4.78, 2.764, -5.504], [-0.0, -0.0, -5.504], [-1.599, 2.762, -5.504], [-3.187, 5.519, -5.505], [-6.376, -3.682, -4.877], [-1.594, 4.601, -4.869], [-4.783, -0.92, -4.868], [-6.378, 1.84, -4.876], [-1.594, -0.919, -4.876], [-3.19, 1.842, -4.869], [-4.781, 4.603, -4.87], [-6.377, -3.682, -2.917], [-1.594, 4.602, -2.917], [-4.783, -0.92, -2.917], [-6.377, 1.841, -2.917], [-1.594, -0.92, -2.917], [-3.188, 1.841, -2.917], [-4.783, 4.602, -2.917], [-4.783, -2.761, -2.277], [-6.377, 0.0, -2.277], [-3.188, 0.0, -2.277], [-4.783, 2.761, -2.277], [0.0, 0.0, -2.277], [-1.594, 2.761, -2.277], [-3.188, 5.522, -2.277], [-4.783, -2.761, -0.32], [-6.377, 0.0, -0.32], [-3.188, 0.0, -0.32], [-4.783, 2.761, -0.32], [0.0, 0.0, -0.32], [-1.594, 2.761, -0.32], [-3.188, 5.522, -0.32], [-6.377, -3.682, 0.32], [-1.594, 4.602, 0.32], [-4.783, -0.92, 0.32], [-6.377, 1.841, 0.32], [-1.594, -0.92, 0.32], [-3.188, 1.841, 0.32], [-4.783, 4.602, 0.32], [-6.377, -3.682, 2.277], [-1.594, 4.602, 2.277], [-4.783, -0.92, 2.277], [-6.377, 1.841, 2.277], [-1.594, -0.92, 2.277], [-3.188, 1.841, 2.277], [-4.783, 4.602, 2.277], [-4.783, -2.761, 2.917], [-6.377, 0.0, 2.917], [-3.188, 0.0, 2.917], [-4.783, 2.761, 2.917], [0.0, 0.0, 2.917], [-1.594, 2.761, 2.917], [-3.188, 5.522, 2.917], [-4.786, -2.764, 4.876], [-6.378, 0.002, 4.869], [-3.19, -0.001, 4.87], [-4.786, 2.759, 4.868], [-0.003, -0.003, 4.875], [-1.596, 2.76, 4.875], [-3.193, 5.521, 4.868], [-6.381, -3.687, 5.509], [-1.597, 4.607, 5.501], [-4.786, -0.918, 5.504], [-6.377, 1.841, 5.51], [-1.6, -0.925, 5.508], [-3.196, 1.839, 5.506], [-4.782, 4.596, 5.506], [-1.606, -0.93, 7.461], [-1.601, 4.615, 7.449], [-4.781, 4.588, 7.458], [-6.377, 1.84, 7.466], [-3.2, 1.841, 7.458], [-4.788, -0.915, 7.456], [-6.383, -3.692, 7.478], [-1.604, 8.25, 8.091], [-1.617, 2.781, 8.062], [-4.765, -2.756, 8.062], [-4.786, 2.756, 8.134], [-6.385, 0.001, 8.108], [-3.193, 0.003, 8.107], [-3.198, 5.514, 8.118], [-1.603, 2.789, 10.022], [-1.611, 8.254, 10.08], [-4.777, -2.765, 10.028], [-4.772, 2.748, 10.091], [-6.392, 0.01, 10.05], [-3.203, -0.001, 10.051], [-6.39, -3.687, 10.391], [-3.209, 5.501, 10.056], [-6.359, 1.826, 10.786], [-3.173, 1.829, 10.76], [-4.8, -0.907, 10.697], [-4.791, 4.586, 10.784], [-1.605, 4.626, 10.77], [-1.642, -0.956, 10.768], [-2.249, 1.85, 13.268], [-6.657, 2.089, 13.436], [-5.087, -1.36, 13.291], [-5.042, 4.598, 13.462], [-1.572, 4.718, 13.462], [-1.813, -1.107, 13.425], [-4.425, 0.941, 14.867], [-2.95, -1.089, 17.319], [-6.185, -3.795, 17.213], [-3.758, 3.187, 17.31], [-7.019, 0.342, 17.311], [-6.18, 2.674, 18.806], [-2.959, 5.433, 18.993], [-5.388, -1.511, 18.814], [-2.184, 1.277, 18.803], [-3.678, -2.999, 21.584], [-0.482, -0.268, 21.55], [-4.493, 1.15, 21.566], [-1.264, 3.894, 21.596], [-6.867, 0.692, 23.163], [-3.679, 3.448, 23.128], [-6.051, -3.481, 23.156], [-2.875, -0.684, 23.122]]}}], "run_times": ["structure search with the learned potential PET-MAD (155 atoms): 570 s on 16 vCPUs (Intel Xeon).", "r²SCAN relaxation in our DFT code (155 atoms): 356 s on 16 vCPUs (AMD EPYC).", "r²SCAN single point in our DFT code (155 atoms): 520 s on 16 vCPUs (AMD EPYC)."]}